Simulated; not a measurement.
{"series": "elimination from an adsorbed fragment, as the face changes (reaction: Ge₂H₅* + H* → GeH₂* + GeH₄(g); crystal: Si; cover of the other sites: H; site's atoms: Ge and Ge)", "what_changes": "the face", "about": "These values are gathered from the members' own records, and the series may have further members that aren't given here. A pair of members is compared in the methods that have both. The methods disagree on it if two put it in opposite orders, each by more than any stated margin, and it's otherwise too close to tell if one is within that margin. Signs are counted likewise. A percentage is null where the mean size is within the margin. Agreement between methods doesn't show that they're right.", "quantities": [{"quantity": "the barrier from the lowest earlier minimum on the surface to the saddle, in eV", "methods_and_checks": ["Plane-wave PAW DFT on slabs in VASP 6.6.1, with no zero-point terms. A learned potential proposed the structures, r²SCAN+rVV10 converged them, and any other method is a single point on those. This sort of step hasn't been checked against measurements. Where 17 of our saddles' energies from the gas were set against experiments, mostly for small molecules on silicon and metals, r²SCAN+rVV10 was off by 0.38 eV on average (70% of their mean size), and too low in 16. On the same structures the error was 0.30 eV (55%) in rev-vdW-DF2, 0.28 eV (51%) in RPBE. These checks, and any counts of repeated searches, are from calculations in our DFT code, another code. On our DFT code's structures for 81 cases, VASP's barriers and energies differed from that code's by a mean 0.016 eV in r²SCAN+rVV10 (1.4% of their mean size), by 0.009 eV or less in HSE06-D3(BJ) and RPBE (under 1%), and by 0.031 eV in rev-vdW-DF2 (3%). In the 38 quickest of 64 cases that were repeated whole, r²SCAN+rVV10's values differed by a median 0.013 eV (1%). But three of those searches ended with another path or site, and had values up to fourfold, or 1.5 eV, apart. RPBE has no dispersion term, so can put a state that dispersion binds, as it does a large adsorbed molecule, far too high. The methods' agreement is therefore also counted without it. A value “on a cluster” is a hybrid's on the slab, corrected to the named method on a cluster that is cut from it, and so isn't independent of that hybrid's."], "members": [{"member": "(001)-2×1, at the two atoms of one dimer (Ge–Ge₂H₅ and Ge–H)", "note": "Its own record lists a doubt.", "r²SCAN+rVV10": 2.37, "CCSD(T) on a cluster": 2.7, "HSE06-D3(BJ)": 2.43, "rev-vdW-DF2": 2.08, "RPBE": 2.13, "ωB97M-V on a cluster": 2.6}, {"member": "(110), at two bonded surface atoms (Ge–Ge₂H₅ and Ge–H)", "note": "Its own record lists a doubt. Its saddle is very loose, or another motion's.", "r²SCAN+rVV10": 2.26, "CCSD(T) on a cluster": 2.52, "HSE06-D3(BJ)": 2.27, "rev-vdW-DF2": 2.0, "RPBE": 2.04, "ωB97M-V on a cluster": 2.55}], "agreement": {"margin": 0.03, "all methods but CCSD(T) on a cluster and RPBE and ωB97M-V on a cluster": {"on_each_member's_sign": {"agree": 2, "disagree": 0}, "on_each_pair's_order": {"agree": 1, "disagree": 0}}, "all methods": {"on_each_member's_sign": {"agree": 2, "disagree": 0}, "on_each_pair's_order": {"agree": 1, "disagree": 0}}, "HSE06-D3(BJ) against r²SCAN+rVV10": {"on_each_member's_sign": {"agree": 2, "disagree": 0}, "on_each_pair's_order": {"agree": 1, "disagree": 0}, "mean_difference": 0.035, "mean_absolute_difference_as_percent_of_the_mean_size": 1.5, "mean_absolute_difference_in_changes_between_members_as_percent_of_their_mean_size": 45.5}, "rev-vdW-DF2 against r²SCAN+rVV10": {"on_each_member's_sign": {"agree": 2, "disagree": 0}, "on_each_pair's_order": {"agree": 1, "disagree": 0}, "mean_difference": -0.275, "mean_absolute_difference_as_percent_of_the_mean_size": 11.9, "mean_absolute_difference_in_changes_between_members_as_percent_of_their_mean_size": 27.3}, "CCSD(T) on a cluster against r²SCAN+rVV10": {"on_each_member's_sign": {"agree": 2, "disagree": 0}, "on_each_pair's_order": {"agree": 1, "disagree": 0}, "mean_difference": 0.295, "mean_absolute_difference_as_percent_of_the_mean_size": 12.7, "mean_absolute_difference_in_changes_between_members_as_percent_of_their_mean_size": 63.6}, "RPBE against r²SCAN+rVV10": {"on_each_member's_sign": {"agree": 2, "disagree": 0}, "on_each_pair's_order": {"agree": 1, "disagree": 0}, "mean_difference": -0.23, "mean_absolute_difference_as_percent_of_the_mean_size": 9.9, "mean_absolute_difference_in_changes_between_members_as_percent_of_their_mean_size": 18.2}, "ωB97M-V on a cluster against r²SCAN+rVV10": {"on_each_member's_sign": {"agree": 2, "disagree": 0}, "on_each_pair's_order": {"agree": 1, "disagree": 0}, "mean_difference": 0.26, "mean_absolute_difference_as_percent_of_the_mean_size": 11.2, "mean_absolute_difference_in_changes_between_members_as_percent_of_their_mean_size": 54.5}}}, {"quantity": "the largest rise on the whole way from the reactants to the products, any desorption included, in eV", "methods_and_checks": ["Plane-wave PAW DFT on slabs in VASP 6.6.1, with no zero-point terms. A learned potential proposed the structures, r²SCAN+rVV10 converged them, and any other method is a single point on those. This sort of step hasn't been checked against measurements. Where 17 of our saddles' energies from the gas were set against experiments, mostly for small molecules on silicon and metals, r²SCAN+rVV10 was off by 0.38 eV on average (70% of their mean size), and too low in 16. On the same structures the error was 0.30 eV (55%) in rev-vdW-DF2, 0.28 eV (51%) in RPBE. These checks, and any counts of repeated searches, are from calculations in our DFT code, another code. On our DFT code's structures for 81 cases, VASP's barriers and energies differed from that code's by a mean 0.016 eV in r²SCAN+rVV10 (1.4% of their mean size), by 0.009 eV or less in HSE06-D3(BJ) and RPBE (under 1%), and by 0.031 eV in rev-vdW-DF2 (3%). In the 38 quickest of 64 cases that were repeated whole, r²SCAN+rVV10's values differed by a median 0.013 eV (1%). But three of those searches ended with another path or site, and had values up to fourfold, or 1.5 eV, apart. RPBE has no dispersion term, so can put a state that dispersion binds, as it does a large adsorbed molecule, far too high. The methods' agreement is therefore also counted without it. A value “on a cluster” is a hybrid's on the slab, corrected to the named method on a cluster that is cut from it, and so isn't independent of that hybrid's."], "members": [{"member": "(001)-2×1, at the two atoms of one dimer (Ge–Ge₂H₅ and Ge–H)", "note": "Its own record lists a doubt.", "r²SCAN+rVV10": 2.37, "CCSD(T) on a cluster": 2.7, "HSE06-D3(BJ)": 2.43, "rev-vdW-DF2": 2.08, "RPBE": 2.13, "ωB97M-V on a cluster": 2.6}, {"member": "(110), at two bonded surface atoms (Ge–Ge₂H₅ and Ge–H)", "note": "Its own record lists a doubt. Its saddle is very loose, or another motion's.", "r²SCAN+rVV10": 2.26, "CCSD(T) on a cluster": 2.52, "HSE06-D3(BJ)": 2.27, "rev-vdW-DF2": 2.0, "RPBE": 2.04, "ωB97M-V on a cluster": 2.55}], "agreement": {"margin": 0.03, "all methods but CCSD(T) on a cluster and RPBE and ωB97M-V on a cluster": {"on_each_member's_sign": {"agree": 2, "disagree": 0}, "on_each_pair's_order": {"agree": 1, "disagree": 0}}, "all methods": {"on_each_member's_sign": {"agree": 2, "disagree": 0}, "on_each_pair's_order": {"agree": 1, "disagree": 0}}, "HSE06-D3(BJ) against r²SCAN+rVV10": {"on_each_member's_sign": {"agree": 2, "disagree": 0}, "on_each_pair's_order": {"agree": 1, "disagree": 0}, "mean_difference": 0.035, "mean_absolute_difference_as_percent_of_the_mean_size": 1.5, "mean_absolute_difference_in_changes_between_members_as_percent_of_their_mean_size": 45.5}, "rev-vdW-DF2 against r²SCAN+rVV10": {"on_each_member's_sign": {"agree": 2, "disagree": 0}, "on_each_pair's_order": {"agree": 1, "disagree": 0}, "mean_difference": -0.275, "mean_absolute_difference_as_percent_of_the_mean_size": 11.9, "mean_absolute_difference_in_changes_between_members_as_percent_of_their_mean_size": 27.3}, "CCSD(T) on a cluster against r²SCAN+rVV10": {"on_each_member's_sign": {"agree": 2, "disagree": 0}, "on_each_pair's_order": {"agree": 1, "disagree": 0}, "mean_difference": 0.295, "mean_absolute_difference_as_percent_of_the_mean_size": 12.7, "mean_absolute_difference_in_changes_between_members_as_percent_of_their_mean_size": 63.6}, "RPBE against r²SCAN+rVV10": {"on_each_member's_sign": {"agree": 2, "disagree": 0}, "on_each_pair's_order": {"agree": 1, "disagree": 0}, "mean_difference": -0.23, "mean_absolute_difference_as_percent_of_the_mean_size": 9.9, "mean_absolute_difference_in_changes_between_members_as_percent_of_their_mean_size": 18.2}, "ωB97M-V on a cluster against r²SCAN+rVV10": {"on_each_member's_sign": {"agree": 2, "disagree": 0}, "on_each_pair's_order": {"agree": 1, "disagree": 0}, "mean_difference": 0.26, "mean_absolute_difference_as_percent_of_the_mean_size": 11.2, "mean_absolute_difference_in_changes_between_members_as_percent_of_their_mean_size": 54.5}}}, {"quantity": "the reaction energy, in eV", "methods_and_checks": ["Plane-wave PAW DFT on slabs in VASP 6.6.1, with no zero-point terms. A learned potential proposed the structures, r²SCAN+rVV10 converged them, and any other method is a single point on those. This sort of step hasn't been checked against measurements. Where 17 of our saddles' energies from the gas were set against experiments, mostly for small molecules on silicon and metals, r²SCAN+rVV10 was off by 0.38 eV on average (70% of their mean size), and too low in 16. On the same structures the error was 0.30 eV (55%) in rev-vdW-DF2, 0.28 eV (51%) in RPBE. These checks, and any counts of repeated searches, are from calculations in our DFT code, another code. On our DFT code's structures for 81 cases, VASP's barriers and energies differed from that code's by a mean 0.016 eV in r²SCAN+rVV10 (1.4% of their mean size), by 0.009 eV or less in HSE06-D3(BJ) and RPBE (under 1%), and by 0.031 eV in rev-vdW-DF2 (3%). In the 38 quickest of 64 cases that were repeated whole, r²SCAN+rVV10's values differed by a median 0.013 eV (1%). But three of those searches ended with another path or site, and had values up to fourfold, or 1.5 eV, apart. RPBE has no dispersion term, so can put a state that dispersion binds, as it does a large adsorbed molecule, far too high. The methods' agreement is therefore also counted without it. A value “on a cluster” is a hybrid's on the slab, corrected to the named method on a cluster that is cut from it, and so isn't independent of that hybrid's."], "members": [{"member": "(001)-2×1, at the two atoms of one dimer (Ge–Ge₂H₅ and Ge–H)", "note": "Its own record lists a doubt.", "r²SCAN+rVV10": 1.4, "HSE06-D3(BJ)": 1.53, "rev-vdW-DF2": 1.31, "RPBE": 1.04}, {"member": "(110), at two bonded surface atoms (Ge–Ge₂H₅ and Ge–H)", "note": "Its own record lists a doubt.", "r²SCAN+rVV10": 1.76, "CCSD(T) on a cluster": 1.84, "HSE06-D3(BJ)": 1.89, "rev-vdW-DF2": 1.66, "RPBE": 1.31, "ωB97M-V on a cluster": 1.9}], "agreement": {"margin": 0.03, "all methods but RPBE and CCSD(T) on a cluster and ωB97M-V on a cluster": {"on_each_member's_sign": {"agree": 2, "disagree": 0}, "on_each_pair's_order": {"agree": 1, "disagree": 0}}, "all methods": {"on_each_member's_sign": {"agree": 2, "disagree": 0}, "on_each_pair's_order": {"agree": 1, "disagree": 0}}, "HSE06-D3(BJ) against r²SCAN+rVV10": {"on_each_member's_sign": {"agree": 2, "disagree": 0}, "on_each_pair's_order": {"agree": 1, "disagree": 0}, "mean_difference": 0.13, "mean_absolute_difference_as_percent_of_the_mean_size": 8.2, "mean_absolute_difference_in_changes_between_members_as_percent_of_their_mean_size": 0.0}, "rev-vdW-DF2 against r²SCAN+rVV10": {"on_each_member's_sign": {"agree": 2, "disagree": 0}, "on_each_pair's_order": {"agree": 1, "disagree": 0}, "mean_difference": -0.095, "mean_absolute_difference_as_percent_of_the_mean_size": 6.0, "mean_absolute_difference_in_changes_between_members_as_percent_of_their_mean_size": 2.8}, "RPBE against r²SCAN+rVV10": {"on_each_member's_sign": {"agree": 2, "disagree": 0}, "on_each_pair's_order": {"agree": 1, "disagree": 0}, "mean_difference": -0.405, "mean_absolute_difference_as_percent_of_the_mean_size": 25.6, "mean_absolute_difference_in_changes_between_members_as_percent_of_their_mean_size": 25.0}}}]}